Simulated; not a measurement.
{"defect": "Al in place of Hf", "place": "10.8 Å from the electrode's outer plane at interface 2, in the monoclinic HfO₂", "stack": "monoclinic HfO₂(010) between TiN(001) electrodes with 3.7 more O per nm²", "series": ["Al in place of the oxide's cation, in a stack of monoclinic HfO₂(010) between TiN(001) electrodes with 3.7 more O per nm², by its depth", "Impurities in place of the oxide's cation in the middle of the oxide, in a stack of monoclinic HfO₂(010) between TiN(001) electrodes with 3.7 more O per nm², by the element", "Al in place of the oxide's cation in the middle of the oxide, for monoclinic HfO₂ between electrodes, by the electrode"], "model": "The clean cell has 296 atoms and an area of 107 Å², with sides of 10.6 and 10.7 Å. It repeats the electrode and the oxide with no vacuum, so it's a shorted capacitor with two interfaces, whose outer planes of metal are 21.8 Å apart. The electrode is 5 atomic planes of rock-salt TiN(001). It's strained by +2.5% and −3.0% in the plane, to fit the oxide, which has r²SCAN's lattice. The oxide has 4 O atoms beyond its formula for each interface. From interface 1 to 2, its planes of 8 cations have 12, 16, 16, 16, 16, 16, 16 and 12 O atoms before, between and after them. The learned potential PET-MAD annealed its faces from 2200 K, with springs that kept the electrode whole and the layers from mixing. r²SCAN took the lowest of 3 such stacks, tried 14 local disturbances on it (none of the last round lowered it by over 0.06 eV), and relaxed its atoms and period. It is one model, and a real interface has many structures. ", "method": "Plane-wave PAW DFT, with waves that fade out about a cutoff of 510 eV and end at 561, a shifted 2×2×1 k-mesh and 0.2 eV of Gaussian smearing, extrapolated to none. The meta-GGA r²SCAN and the screened hybrid HSE06 each relaxed all the atoms, and the meta-GGA LAK is a single point on r²SCAN's structures. Each functional's last run had a search for lower electronic states, and a free spin unless a note says otherwise. A hybrid gives the oxide the widest gap of these, and is the least suited to the metal. The learned potential PET-MAD relaxed 14 starts at this site. r²SCAN relaxed 4 of the resulting forms, and then the lowest with its ions moved as for a higher and a lower charge. HSE06 began from r²SCAN's lowest, from any near rival of another charge, and with those moves if a level lay near the Fermi level. Before r²SCAN's lowest form was chosen, another learned potential relaxed 64 distortions of the best so far, which gave no new form to try. The lattice is the clean stack's. Every formation energy includes r²SCAN's step to a 4×4×1 mesh, which is −0.01 eV. The oxide's band edges are its bulk's in the same functional, lined up by the potential at its inner atoms. The cell is neutral, so any charge on the defect comes from the electrodes, whose Fermi level sets it. Every value is for this cell's 9.4 × 10¹³ defects per cm², with no correction to a lone defect. Inside the oxide that density favours smaller charges, lowers a positive defect's levels and raises a negative one's. No value has vibrations or temperature.", "known_errors": "Against 10 measured barriers for electrons, in stacks with stoichiometric interfaces, HSE06 was 1.34 eV off on average (42% of their size), mostly too low. That failed our check, as it did no better between like cases than predicting no change. Against 8 measured barriers for electrons, in stacks with oxidised interfaces, HSE06 was 0.80 eV off on average (25% of their size), mostly too low. That failed our check, as it did no better between like cases than predicting no change. A defect's shift of the barrier had the measured sign in 9 of 9 cases in HSE06, as a median over sites, though 7 of those medians were under 0.1 eV. No formation energy or size of a shift was checked. Where this model's barriers differ from a real gate's, a defect inside the oxide can take another charge there, and its energy differs by about its charge times that. In r²SCAN, doubling the cell's area (at one k-point) lowered the formation energies of charged defects inside the oxide by 0.07 to 0.21 eV in HfO₂ (four cases, averaging 3.5% of their mean size) and by 0.4 to 0.5 eV in SiO₂ (three, 23%). It moved two in amorphous Al₂O₃ by −0.1 and +0.7 eV, the second of which had rebuilt the small cell's glass, and two at an interface by up to 0.06 eV. A harder search, from other random starts, agreed within 0.02 eV in 22 of 23 sampled cases, and lowered one O vacancy in a glass by 1.4 eV (23%). Both used only PET-MAD. Further starts from another learned potential lowered 5 of 50 cases by over 0.1 eV, by a median of 0.4 eV (19%) and up to 4.8, and the method says whether this case had those. No search annealed, so a lower form can still be missed, above all in a glass.", "conventions": "A formation energy exchanges atoms with fcc Al and hcp Hf. A solid element has its r²SCAN structure and no spin, and a hybrid's energy for a metal is a doubtful zero. Edges and peaks count from the Fermi level, and the near atoms' places from the defect, with z rising through the oxide from interface 1 to 2. The barrier runs from the Fermi level to the oxide's conduction edge, and HSE06's is for its own relaxed stack. The bands' shift fades towards a far electrode because the two are shorted. A peak is one in the density of Kohn–Sham states on the oxide's atoms near the defect, between −5 and +2.8 eV, and isn't a charge transition level. An orbital of both spins that lay wholly on those atoms would count as two states. The defect's charge state counts from the clean site, and is inferred from the count of electrons, the spin and the electrode's gain of Bader electrons, where those agree. Other charge states are given if they were found within 0.7 eV in r²SCAN, or 0.35 in HSE06. The electrode's gain is a tenth to four fifths of the charge, since the oxide's polarisation offsets part of it, and its outer layer can take part.", "the_site_in_the_clean_stack_in_r²SCAN": [{"atom": "Hf205", "bonds_angstrom": ["O 2.03", "O 2.06", "O 2.13", "O 2.13", "O 2.16", "O 2.24", "O 2.26"], "bader_charge": 2.73}], "formation_energy_eV": {"HSE06": 2.55, "LAK": 2.5, "r²SCAN": 2.62}, "inferred_charge_state": {"HSE06": "−1", "LAK": "−1", "r²SCAN": "−1"}, "electron_barrier_of_the_clean_interface_eV": {"HSE06": 1.87, "LAK": 1.81, "r²SCAN": 1.71}, "agreement_of_the_functionals": {"formation_energy": "the same sign in all, with a spread of 0.12 eV, or 5% of its mean size"}, "relaxed_structure": {"HSE06": {"bonds_angstrom": {"Al297": {"O197": 1.85, "O209": 1.92, "O221": 1.92, "O193": 2.04, "O219": 2.08, "O189": 2.16}}, "largest_move_of_a_host_atom_angstrom": {"within 5 Å": 0.35, "beyond": 0.09}, "near_atoms_angstrom": {"Al297": [0.0, 0.0, 0.0], "O197": [0.07, -1.51, -1.07], "O209": [-1.53, -0.89, 0.74], "O221": [1.04, -0.75, 1.43], "O193": [1.32, 1.01, -1.18], "O219": [-0.95, 1.47, 1.12], "O189": [-1.25, 1.0, -1.46], "O215": [1.75, 1.78, 1.33], "Hf201": [-1.61, -2.6, -0.36], "Hf226": [-2.43, 0.16, 2.19], "Hf183": [0.19, 2.37, -2.41], "Hf204": [-2.41, 2.41, -0.33], "O186": [-2.6, -1.56, -1.8], "Hf225": [2.76, 0.23, 2.2], "Hf231": [0.2, 2.41, 2.61], "O185": [2.73, -1.55, -1.8], "O217": [-0.24, -3.46, 1.17]}}, "r²SCAN": {"bonds_angstrom": {"Al297": {"O197": 1.85, "O209": 1.93, "O221": 1.93, "O193": 2.03, "O219": 2.08, "O189": 2.12}}, "largest_move_of_a_host_atom_angstrom": {"within 5 Å": 0.35, "beyond": 0.09}}}, "electrons": {"HSE06": {"oxide_edges_nearest_the_defect_in_the_clean_stack_eV": {"valence": -3.81, "conduction": 1.87}, "those_edges_as_the_layer_of_defects_shifts_them_eV": {"valence": -3.49, "conduction": 2.19}, "peaks_that_it_adds_in_that_gap": "none found", "bader_electrons_gained_by_the_electrode": -0.47, "bader_charges": {"Al297": 2.59, "O197": -1.46, "O209": -1.44, "O221": -1.47, "O193": -1.48, "O219": -1.47, "O189": -1.44}, "their_changes_from_the_clean_stack": {"O197": -0.09, "O209": -0.07, "O221": -0.1, "O193": -0.07, "O219": -0.06, "O189": -0.03}, "spin_on_the_near_atoms_muB": 0.0, "shift_of_the_oxide's_bands_eV_by_distance_from_that_interface": {"4 Å": 0.13, "7 Å": 0.26, "11 Å": 0.31, "15 Å": 0.23, "18 Å": 0.11}}, "LAK": {"oxide_edges_nearest_the_defect_in_the_clean_stack_eV": {"valence": -2.99, "conduction": 1.81}, "those_edges_as_the_layer_of_defects_shifts_them_eV": {"valence": -2.71, "conduction": 2.09}, "peaks_that_it_adds_in_that_gap": "none found", "bader_electrons_gained_by_the_electrode": -0.48, "bader_charges": {"Al297": 2.6, "O197": -1.46, "O209": -1.44, "O221": -1.47, "O193": -1.48, "O219": -1.48, "O189": -1.45}, "their_changes_from_the_clean_stack": {"O197": -0.09, "O209": -0.07, "O221": -0.1, "O193": -0.07, "O219": -0.06, "O189": -0.04}, "spin_on_the_near_atoms_muB": 0.0, "shift_of_the_oxide's_bands_eV_by_distance_from_that_interface": {"4 Å": 0.09, "7 Å": 0.23, "11 Å": 0.27, "15 Å": 0.18, "18 Å": 0.06}}, "r²SCAN": {"oxide_edges_nearest_the_defect_in_the_clean_stack_eV": {"valence": -2.87, "conduction": 1.71}, "those_edges_as_the_layer_of_defects_shifts_them_eV": {"valence": -2.61, "conduction": 1.98}, "peaks_that_it_adds_in_that_gap": "none found", "bader_electrons_gained_by_the_electrode": -0.46, "bader_charges": {"Al297": 2.6, "O197": -1.44, "O209": -1.42, "O221": -1.45, "O193": -1.46, "O219": -1.46, "O189": -1.43}, "their_changes_from_the_clean_stack": {"O197": -0.1, "O209": -0.08, "O221": -0.11, "O193": -0.07, "O219": -0.07, "O189": -0.04}, "spin_on_the_near_atoms_muB": 0.0, "shift_of_the_oxide's_bands_eV_by_distance_from_that_interface": {"4 Å": 0.09, "7 Å": 0.22, "11 Å": 0.26, "15 Å": 0.17, "18 Å": 0.06}}}, "run_times": ["search of the defect's forms with the learned potential PET-MAD (296 atoms): 167 s on 16 vCPUs (AMD EPYC).", "relaxation with r²SCAN (296 atoms): 136 s on 16 vCPUs (AMD EPYC).", "single point with r²SCAN, 4 runs (296 atoms): 256 to 1,091 s each on 32 vCPUs (AMD EPYC).", "relaxation with r²SCAN, 6 runs (296 atoms): 375 to 1,187 s each on 32 vCPUs (AMD EPYC, Intel Xeon).", "relaxations with a learned potential, and not DFT (296 atoms): 13 s on one shared H100.", "single point with HSE06 (296 atoms): 221 s on one H100.", "relaxation with HSE06 (296 atoms): 43 s on one H100.", "single point with HSE06, 2 runs (296 atoms): 195 to 225 s each on one H200.", "relaxation with HSE06 (296 atoms): 48 s on one H200.", "single point with LAK, 2 runs (296 atoms): 731 to 2,847 s each on 32 vCPUs (AMD EPYC, Intel Xeon)."]}